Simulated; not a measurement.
{"series": "surface segregation, as the dopant changes (its sublattice: Si sites; crystal: 4H-SiC; face: (0001); cover: H)", "what_changes": "the dopant", "about": "These values are gathered from the members' own records, and the series may have further members that aren't given here. A pair of members is compared in the methods that have both. The methods disagree on it if two put it in opposite orders, each by more than any stated margin, and it's otherwise too close to tell if one is within that margin. Signs are counted likewise. A percentage is null where the mean size is within the margin. Agreement between methods doesn't show that they're right.", "quantities": [{"quantity": "the segregation energy from a deep layer to the lowest site in the outermost layer of the atoms that it replaces, with any cover left in place, in eV", "methods_and_checks": ["Plane-wave PAW DFT on slabs in VASP 6.6.1, with no zero-point terms. The structures were relaxed with r²SCAN+rVV10, and any other method is a single point on those. This sort of step missed our check against measurements. Against 6 measured segregation enthalpies on Si(001) and Ge(001), r²SCAN+rVV10 was off by 0.29 eV on average (53% of their mean size), and too low in 4. On the same structures the error was 0.30 eV (53%) in HSE06-D3(BJ), 0.26 eV (47%) in rev-vdW-DF2, 0.28 eV (51%) in RPBE. Of 9 differences over 0.3 eV between those cases, r²SCAN+rVV10 had the right sign in 8, and was off by 0.39 eV (72%) on average. The references are all one laboratory's, from growth that may not have reached equilibrium, and no compound was checked. These checks, and any counts of repeated searches, are from calculations in our DFT code, another code. On our DFT code's structures for 81 cases, VASP's barriers and energies differed from that code's by a mean 0.016 eV in r²SCAN+rVV10 (1.4% of their mean size), by 0.009 eV or less in HSE06-D3(BJ) and RPBE (under 1%), and by 0.031 eV in rev-vdW-DF2 (3%). In the 38 quickest of 64 cases that were repeated whole, r²SCAN+rVV10's values differed by a median 0.013 eV (1%). But three of those searches ended with another path or site, and had values up to fourfold, or 1.5 eV, apart. RPBE has no dispersion term, so can put a state that dispersion binds, as it does a large adsorbed molecule, far too high. The methods' agreement is therefore also counted without it. "], "members": [{"member": "As", "note": "Its own record lists a doubt.", "r²SCAN+rVV10": -0.23, "HSE06-D3(BJ)": -0.21, "rev-vdW-DF2": -0.22, "RPBE": -0.24}, {"member": "Ga", "note": "Its own record lists a doubt.", "r²SCAN+rVV10": 0.11, "HSE06-D3(BJ)": 0.08, "rev-vdW-DF2": 0.06, "RPBE": 0.06}, {"member": "N", "note": "Its own record lists a doubt.", "r²SCAN+rVV10": -2.03, "HSE06-D3(BJ)": -2.21, "rev-vdW-DF2": -1.86, "RPBE": -1.97}], "agreement": {"margin": 0.03, "all methods but RPBE": {"on_each_member's_sign": {"agree": 3, "disagree": 0}, "on_each_pair's_order": {"agree": 3, "disagree": 0}}, "all methods": {"on_each_member's_sign": {"agree": 3, "disagree": 0}, "on_each_pair's_order": {"agree": 3, "disagree": 0}}, "HSE06-D3(BJ) against r²SCAN+rVV10": {"on_each_member's_sign": {"agree": 3, "disagree": 0}, "on_each_pair's_order": {"agree": 3, "disagree": 0}, "mean_difference": -0.0633, "mean_absolute_difference_as_percent_of_the_mean_size": 9.7, "mean_absolute_difference_in_changes_between_members_as_percent_of_their_mean_size": 9.3}, "rev-vdW-DF2 against r²SCAN+rVV10": {"on_each_member's_sign": {"agree": 3, "disagree": 0}, "on_each_pair's_order": {"agree": 3, "disagree": 0}, "mean_difference": 0.0433, "mean_absolute_difference_as_percent_of_the_mean_size": 9.7, "mean_absolute_difference_in_changes_between_members_as_percent_of_their_mean_size": 10.3}, "RPBE against r²SCAN+rVV10": {"on_each_member's_sign": {"agree": 3, "disagree": 0}, "on_each_pair's_order": {"agree": 3, "disagree": 0}, "mean_difference": 0.0, "mean_absolute_difference_as_percent_of_the_mean_size": 5.1, "mean_absolute_difference_in_changes_between_members_as_percent_of_their_mean_size": 5.1}}}, {"quantity": "the segregation energy from a deep layer to the lowest site in the second outermost layer of the atoms that it replaces, with any cover left in place, in eV", "methods_and_checks": ["Plane-wave PAW DFT on slabs in VASP 6.6.1, with no zero-point terms. The structures were relaxed with r²SCAN+rVV10, and any other method is a single point on those. This sort of step missed our check against measurements. Against 6 measured segregation enthalpies on Si(001) and Ge(001), r²SCAN+rVV10 was off by 0.29 eV on average (53% of their mean size), and too low in 4. On the same structures the error was 0.30 eV (53%) in HSE06-D3(BJ), 0.26 eV (47%) in rev-vdW-DF2, 0.28 eV (51%) in RPBE. Of 9 differences over 0.3 eV between those cases, r²SCAN+rVV10 had the right sign in 8, and was off by 0.39 eV (72%) on average. The references are all one laboratory's, from growth that may not have reached equilibrium, and no compound was checked. These checks, and any counts of repeated searches, are from calculations in our DFT code, another code. On our DFT code's structures for 81 cases, VASP's barriers and energies differed from that code's by a mean 0.016 eV in r²SCAN+rVV10 (1.4% of their mean size), by 0.009 eV or less in HSE06-D3(BJ) and RPBE (under 1%), and by 0.031 eV in rev-vdW-DF2 (3%). In the 38 quickest of 64 cases that were repeated whole, r²SCAN+rVV10's values differed by a median 0.013 eV (1%). But three of those searches ended with another path or site, and had values up to fourfold, or 1.5 eV, apart. RPBE has no dispersion term, so can put a state that dispersion binds, as it does a large adsorbed molecule, far too high. The methods' agreement is therefore also counted without it. "], "members": [{"member": "As", "note": "Its own record lists a doubt.", "r²SCAN+rVV10": -0.01, "HSE06-D3(BJ)": 0.02, "rev-vdW-DF2": -0.01, "RPBE": -0.02}, {"member": "Ga", "note": "Its own record lists a doubt.", "r²SCAN+rVV10": 0.03, "HSE06-D3(BJ)": 0.03, "rev-vdW-DF2": 0.03, "RPBE": 0.01}, {"member": "N", "note": "Its own record lists a doubt.", "r²SCAN+rVV10": -0.28, "HSE06-D3(BJ)": -0.31, "rev-vdW-DF2": -0.29, "RPBE": -0.28}], "agreement": {"margin": 0.03, "all methods but RPBE": {"on_each_member's_sign": {"agree": 1, "disagree": 0, "too_close_to_tell": 2}, "on_each_pair's_order": {"agree": 2, "disagree": 0, "too_close_to_tell": 1}}, "all methods": {"on_each_member's_sign": {"agree": 1, "disagree": 0, "too_close_to_tell": 2}, "on_each_pair's_order": {"agree": 2, "disagree": 0, "too_close_to_tell": 1}}, "HSE06-D3(BJ) against r²SCAN+rVV10": {"on_each_member's_sign": {"agree": 1, "disagree": 0, "too_close_to_tell": 2}, "on_each_pair's_order": {"agree": 2, "disagree": 0, "too_close_to_tell": 1}, "mean_difference": 0.0, "mean_absolute_difference_as_percent_of_the_mean_size": 18.7, "mean_absolute_difference_in_changes_between_members_as_percent_of_their_mean_size": 19.4}, "rev-vdW-DF2 against r²SCAN+rVV10": {"on_each_member's_sign": {"agree": 1, "disagree": 0, "too_close_to_tell": 2}, "on_each_pair's_order": {"agree": 3, "disagree": 0}, "mean_difference": -0.00333, "mean_absolute_difference_as_percent_of_the_mean_size": 3.1, "mean_absolute_difference_in_changes_between_members_as_percent_of_their_mean_size": 3.2}, "RPBE against r²SCAN+rVV10": {"on_each_member's_sign": {"agree": 1, "disagree": 0, "too_close_to_tell": 2}, "on_each_pair's_order": {"agree": 2, "disagree": 0, "too_close_to_tell": 1}, "mean_difference": -0.01, "mean_absolute_difference_as_percent_of_the_mean_size": 9.4, "mean_absolute_difference_in_changes_between_members_as_percent_of_their_mean_size": 6.5}}}, {"quantity": "the segregation energy from a deep layer to a bare top site, whose covering atom goes to the gas as half a molecule, in eV", "methods_and_checks": ["Plane-wave PAW DFT on slabs in VASP 6.6.1, with no zero-point terms. The structures were relaxed with r²SCAN+rVV10, and any other method is a single point on those. This sort of step missed our check against measurements. Against 6 measured segregation enthalpies on Si(001) and Ge(001), r²SCAN+rVV10 was off by 0.29 eV on average (53% of their mean size), and too low in 4. On the same structures the error was 0.30 eV (53%) in HSE06-D3(BJ), 0.26 eV (47%) in rev-vdW-DF2, 0.28 eV (51%) in RPBE. Of 9 differences over 0.3 eV between those cases, r²SCAN+rVV10 had the right sign in 8, and was off by 0.39 eV (72%) on average. The references are all one laboratory's, from growth that may not have reached equilibrium, and no compound was checked. These checks, and any counts of repeated searches, are from calculations in our DFT code, another code. On our DFT code's structures for 81 cases, VASP's barriers and energies differed from that code's by a mean 0.016 eV in r²SCAN+rVV10 (1.4% of their mean size), by 0.009 eV or less in HSE06-D3(BJ) and RPBE (under 1%), and by 0.031 eV in rev-vdW-DF2 (3%). In the 38 quickest of 64 cases that were repeated whole, r²SCAN+rVV10's values differed by a median 0.013 eV (1%). But three of those searches ended with another path or site, and had values up to fourfold, or 1.5 eV, apart. RPBE has no dispersion term, so can put a state that dispersion binds, as it does a large adsorbed molecule, far too high. The methods' agreement is therefore also counted without it. "], "members": [{"member": "As", "note": "Its own record lists a doubt.", "r²SCAN+rVV10": -2.27, "HSE06-D3(BJ)": -2.2, "rev-vdW-DF2": -2.23, "RPBE": -2.29}, {"member": "Ga", "note": "Its own record lists a doubt.", "r²SCAN+rVV10": -0.86, "HSE06-D3(BJ)": -1.39, "rev-vdW-DF2": -0.79, "RPBE": -0.92}, {"member": "N", "note": "Its own record lists a doubt.", "r²SCAN+rVV10": -1.85, "HSE06-D3(BJ)": -1.99, "rev-vdW-DF2": -1.98, "RPBE": -2.23}], "agreement": {"margin": 0.03, "all methods but RPBE": {"on_each_member's_sign": {"agree": 3, "disagree": 0}, "on_each_pair's_order": {"agree": 3, "disagree": 0}}, "all methods": {"on_each_member's_sign": {"agree": 3, "disagree": 0}, "on_each_pair's_order": {"agree": 3, "disagree": 0}}, "HSE06-D3(BJ) against r²SCAN+rVV10": {"on_each_member's_sign": {"agree": 3, "disagree": 0}, "on_each_pair's_order": {"agree": 3, "disagree": 0}, "mean_difference": -0.2, "mean_absolute_difference_as_percent_of_the_mean_size": 14.9, "mean_absolute_difference_in_changes_between_members_as_percent_of_their_mean_size": 42.6}, "rev-vdW-DF2 against r²SCAN+rVV10": {"on_each_member's_sign": {"agree": 3, "disagree": 0}, "on_each_pair's_order": {"agree": 3, "disagree": 0}, "mean_difference": -0.00667, "mean_absolute_difference_as_percent_of_the_mean_size": 4.8, "mean_absolute_difference_in_changes_between_members_as_percent_of_their_mean_size": 14.2}, "RPBE against r²SCAN+rVV10": {"on_each_member's_sign": {"agree": 3, "disagree": 0}, "on_each_pair's_order": {"agree": 3, "disagree": 0}, "mean_difference": -0.153, "mean_absolute_difference_as_percent_of_the_mean_size": 9.2, "mean_absolute_difference_in_changes_between_members_as_percent_of_their_mean_size": 25.5}}}]}